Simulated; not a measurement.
{"formula": "In7AlP8", "space_group": "F-43m", "property": "second-order optical susceptibility", "method": {"name": "r²SCAN perturbation theory to third order, for the electrons at low frequency with the ions held, on the structure from r²SCAN+rVV10", "program": "The DFT code, with our own scripts for the figures over directions", "known_error": "In our tests on CdTe, ZnGeP₂, GaAs and ZnO, whose gaps in r²SCAN are under 1.5 eV, the largest entries were 1.2, 1.2, 1.35 and 3.2 times those measured with infrared light (ZnO's by Zu et al., arXiv:2304.14532), and a smaller entry was far rougher."}, "notes": ["The response has local fields but no excitons, and keeps r²SCAN's own gap, which is about 1.4 eV on its k-mesh, though a mesh can miss the band edges.", "d is half of χ⁽²⁾, in Voigt's notation with x, y and z along a, b and c. Symmetry, and Kleinman's at low frequency, gives the entries that aren't listed, and all change sign in the inverted crystal.", "A powder's d is Kurtz and Perry's root mean square over orientations, which ignores phase matching. The largest d is a size, without its sign.", "A direction in square brackets is a lattice vector's.", "The remaining notes are on the crystal's structure and ground state.", "The gap in r²SCAN+rVV10 is typically 20 to 30% too narrow, by our tests."], "structure": {"cell": {"a": 11.663}, "sites": [["In", "4a", 0, 0, 0], ["In", "24g", 0.0006, 0.25, 0.25], ["Al", "4b", 0.5, 0.5, 0.5], ["P", "16e", 0.3806, 0.3806, 0.3806], ["P", "16e", 0.875, 0.875, 0.875]], "relaxed_in": "r²SCAN+rVV10", "starting_structure": "an ordered model of a disordered alloy, made by putting other elements into a structure from the Materials Project or the Crystallography Open Database and relaxing it with the learned potential PET-OMat"}, "values": {"powder_d_pm_per_V": 46.4, "largest_d_with_pump_and_harmonic_polarised_alike_pm_per_V": 63.3, "light_polarised_for_that_d": "along [111]", "d_pm_per_V": {"d14": -54.8}, "refractive_index": 3.034, "miller_ratio_pm_per_V": 0.084}, "ground_state": {"method": "r²SCAN+rVV10", "program": "dft", "energy_above_hull_meV_per_atom": 9, "magnetic_order": "none"}, "notes_on_the_results": {"notes": ["Miller's ratio is the powder's d over the cube of the mean linear susceptibility. The run bounds its own numerical error at 0.22 pm/V in an entry of d."]}, "run_times": {"this_property": ["r²SCAN DFPT Raman tensors and χ⁽²⁾ with their ground state (16 atoms, 3×3×3 k-mesh, 6×6×6 k-mesh for the density and further k-points of its own for the field's response): 2.5 min on 16 vCPUs (AMD EPYC)."]}}